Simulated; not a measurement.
{"material": "amorphous SiO₂/largely crystalline HfO₂ with an oxide layer of 75% Lu and 25% Ba", "family": "dipole layers between amorphous silica and largely crystalline hafnia", "design": {"dopant": "Lu", "codopant": "Ba", "share": 25}, "added_cations_1e14_per_cm2": {"Ba": 1.81, "Lu": 5.44}, "method": "Learned potentials made this structure. NEP89 quenched the two films, and PET-MAD relaxed them, and then, with every mass set to 25 u, melted the middle of the stack at 5000 K, held it at 3200 K for 4.5 ps, cooled it to 1400 K in 9 ps and then to 100 K, and relaxed it. r²SCAN at 500 eV (PAW, Γ point, dipole correction) then relaxed it for up to 12 steps, towards 0.12 eV/Å. Atoms tagged 0 stayed where the potentials put them, and those tagged 2 moved as one body. The undoped stacks' and crystalline oxides' values were calculated beforehand in the DFT code, with the same PAW files. A threshold shift is the vacuum step of a blank, which is the same stack with a layer of HfO₂, less this stack's.", "check_against_measurements": "This method missed its check: for six elements, differences between mean shifts were 0.32 V off, where 0.25 was allowed and predicting no change gives 0.44. That supports a large change's direction, and not its size. The other quantities are unchecked. No measured shift was compared for Ba. No measured shift was compared for Lu.", "limits": "There is no silicon channel, gate metal or fixed charge, and the layer was put at the interface by hand. The potentials have no explicit long-range electrostatics. PET-MAD's energies favour large dipoles more than r²SCAN's do, so it probably exaggerates differences between layers. The slab's free faces can set its gap. The melt's height is fixed by an assumed volume for each oxide, which the added thickness mostly repeats.", "note": "This is one small glass. Its step scatters from glass to glass by 0.6 to 1.2 V, depending on the layer, so only the mean of many is a prediction. A state's shares are as the DFT code divides it among the atoms, and another division would give other shares.", "zero_of_the_shifts": "The blank only adds HfO₂ to HfO₂, which should shift nothing, yet its vacuum step lies 0.26 ± 0.05 V from that of the stack with no layer, for an unknown cause. So the zero of these shifts is unsure by about that much, and those from the blank were mostly more negative than the measured ones.", "threshold_shift_of_all_cells_V": {"mean": -0.548, "standard_error": 0.073, "cells": 128, "mean_from_the_stack_with_no_layer": -0.284}, "r2SCAN": {"vacuum_step_hafnia_less_silica_eV": -0.596, "slab_gap_eV": 4.158, "highest_filled_state_shares": {"O": 0.93, "Si": 0.0, "Hf": 0.04, "Lu": 0.03, "Ba": 0.0}, "lowest_empty_state_shares": {"O": 0.4, "Si": 0.0, "Hf": 0.59, "Lu": 0.0, "Ba": 0.0}, "threshold_shift_V": -1.3, "largest_force_left_eV_per_angstrom": 0.106, "dopants": {"Ba": {"effective_coordination_number": 6.64, "oxygen_bond_angstrom": 2.826, "share_of_its_oxygens_on_Si": 0.6, "share_of_its_oxygens_on_Hf": 0.53}, "Lu": {"effective_coordination_number": 5.93, "oxygen_bond_angstrom": 2.235, "share_of_its_oxygens_on_Si": 0.39, "share_of_its_oxygens_on_Hf": 0.71}}, "Si_O_Si_bridges": 42, "oxygens_on_one_Si": 12, "O_O_bonds": 0}, "structure_from_the_learned_potentials": {"cell_angstrom": [10.5, 10.5, 29.0], "elements": "O O O O Si Si O Si Si Si Si O O Si O O O O Si O O O Si O O O Si Si O Si Si Si Si O O O O Si O O O Si O Si O O O O Si O O O O O O Si Si O Si O O O O O Si O O O O Si O O Hf O O O O O O O O O O O O O O Hf O Hf O Hf O O Hf O O O O O Hf Hf O Hf O O O O O Hf O Hf Hf Hf O Hf O Hf O Hf O O O O O O Hf Hf Hf O Hf O O O Hf Hf Hf O O O O Hf Hf O Lu O Lu O O O Lu O O O Ba O Lu O Lu Lu O Ba O", "tags": "1110011010111111010010010010010001010111011110111000001101001110101001011121111211222112221122121211212122222221122212121212111222121121211211121111111111111111111", "positions_angstrom": [[1.282, 2.616, 10.072], [4.406, 7.848, 13.676], [0.836, 4.668, 13.86], [1.158, 9.436, 7.213], [10.282, 9.322, 8.019], [7.734, 5.093, 11.535], [1.171, 0.526, 12.021], [3.871, 9.848, 6.527], [0.474, 3.028, 13.984], [7.702, 5.45, 6.478], [4.083, 0.126, 9.386], [4.193, 6.998, 10.99], [1.529, 4.903, 11.168], [8.206, 7.883, 12.397], [2.198, 6.712, 12.847], [6.349, 1.182, 17.495], [6.388, 6.367, 6.279], [9.628, 1.1, 10.724], [8.786, 3.986, 8.872], [4.925, 8.612, 6.357], [10.306, 4.513, 9.084], [4.45, 1.598, 8.848], [5.206, 7.167, 7.04], [7.816, 10.005, 10.08], [5.641, 7.363, 8.605], [8.546, 9.056, 5.439], [3.501, 7.596, 12.361], [4.771, 2.083, 7.335], [7.656, 3.997, 5.744], [1.256, 4.245, 9.709], [1.164, 9.407, 5.601], [3.706, 4.853, 7.935], [9.131, 0.048, 5.842], [4.728, 4.994, 9.189], [3.899, 6.18, 7.0], [8.217, 3.967, 10.407], [9.299, 10.493, 7.472], [6.672, 1.113, 15.917], [6.257, 0.285, 12.25], [2.711, 8.941, 11.958], [9.624, 7.906, 7.558], [9.328, 10.011, 10.634], [3.25, 4.356, 13.306], [6.502, 9.814, 11.005], [5.295, 9.737, 9.956], [0.422, 7.996, 5.193], [3.243, 0.579, 10.671], [6.439, 5.789, 10.852], [5.272, 6.364, 9.908], [3.931, 3.467, 7.103], [6.352, 2.299, 7.203], [4.395, 0.877, 6.292], [0.125, 0.099, 5.135], [2.744, 9.601, 5.342], [6.758, 8.358, 11.761], [0.496, 1.774, 11.238], [9.46, 7.758, 5.923], [9.322, 9.051, 11.982], [7.792, 2.586, 6.549], [8.871, 6.288, 5.703], [6.887, 2.759, 15.574], [7.692, 0.021, 15.32], [8.691, 6.435, 11.835], [8.246, 1.367, 5.56], [2.718, 0.036, 12.098], [8.867, 2.793, 7.761], [0.136, 2.771, 12.44], [2.251, 5.004, 8.634], [7.91, 5.144, 8.084], [1.966, 5.127, 12.699], [3.472, 9.816, 8.115], [10.412, 9.374, 9.616], [5.661, 4.019, 16.862], [5.681, 8.274, 15.928], [1.47, 9.511, 23.862], [0.463, 2.6, 19.18], [2.638, 9.116, 15.822], [5.292, 0.648, 15.133], [5.653, 6.396, 19.766], [6.712, 6.012, 23.864], [3.088, 9.502, 20.158], [9.403, 4.235, 17.2], [1.784, 7.76, 22.045], [9.527, 9.516, 23.812], [9.524, 6.02, 23.819], [6.737, 4.159, 18.603], [0.479, 7.772, 17.804], [5.565, 0.763, 23.433], [4.314, 4.27, 21.852], [8.156, 6.016, 22.343], [5.646, 2.091, 19.907], [9.436, 7.976, 19.506], [4.314, 0.763, 21.847], [7.04, 4.265, 22.049], [3.854, 7.507, 15.971], [7.039, 0.764, 22.048], [3.096, 5.608, 20.188], [4.27, 6.023, 23.81], [9.508, 6.385, 15.628], [7.511, 4.384, 12.958], [5.568, 4.264, 23.436], [4.074, 0.858, 19.693], [7.038, 7.764, 22.051], [5.19, 4.495, 19.911], [1.787, 0.763, 22.045], [9.566, 0.764, 21.858], [9.526, 2.514, 23.814], [6.713, 9.514, 23.865], [1.785, 4.267, 22.039], [2.902, 9.512, 22.329], [4.271, 9.515, 23.802], [2.09, 4.123, 19.203], [1.887, 9.409, 17.982], [0.322, 0.762, 23.44], [9.566, 4.267, 21.86], [5.564, 7.764, 23.437], [8.983, 1.032, 18.191], [0.322, 4.263, 23.44], [4.086, 4.059, 18.33], [0.32, 7.761, 23.443], [0.485, 9.689, 19.484], [1.468, 6.009, 23.863], [8.411, 9.745, 20.191], [1.469, 2.516, 23.856], [5.644, 9.833, 19.57], [0.461, 5.368, 19.074], [10.076, 0.921, 19.858], [2.905, 6.014, 22.331], [8.154, 9.514, 22.341], [4.272, 2.515, 23.801], [0.364, 5.834, 17.061], [6.713, 2.514, 23.86], [1.972, 6.315, 15.828], [3.572, 7.938, 17.99], [8.156, 2.514, 22.339], [4.641, 8.069, 19.715], [2.904, 2.516, 22.327], [2.927, 2.499, 20.23], [8.347, 2.293, 20.266], [9.567, 7.761, 21.859], [0.968, 0.303, 16.766], [2.801, 4.348, 15.428], [7.13, 0.825, 19.285], [4.314, 7.763, 21.849], [3.139, 0.856, 15.665], [1.614, 4.006, 17.1], [8.395, 4.472, 15.067], [8.559, 6.217, 20.198], [1.722, 2.433, 14.812], [4.136, 2.919, 15.831], [7.594, 7.408, 16.219], [3.405, 0.594, 13.405], [9.711, 2.761, 14.915], [4.374, 5.477, 16.008], [5.34, 2.588, 13.09], [8.218, 7.994, 18.056], [6.102, 9.419, 14.088], [3.297, 0.494, 17.895], [10.411, 2.199, 16.974], [8.961, 4.298, 19.38], [7.955, 8.011, 13.986], [0.294, 8.62, 14.774], [6.896, 5.431, 16.126]]}, "structure_after_r2SCAN": {"cell_angstrom": [10.5, 10.5, 29.0], "elements": "O O O O Si Si O Si Si Si Si O O Si O O O O Si O O O Si O O O Si Si O Si Si Si Si O O O O Si O O O Si O Si O O O O Si O O O O O O Si Si O Si O O O O O Si O O O O Si O O Hf O O O O O O O O O O O O O O Hf O Hf O Hf O O Hf O O O O O Hf Hf O Hf O O O O O Hf O Hf Hf Hf O Hf O Hf O Hf O O O O O O Hf Hf Hf O Hf O O O Hf Hf Hf O O O O Hf Hf O Lu O Lu O O O Lu O O O Ba O Lu O Lu Lu O Ba O", "tags": "1110011010111111010010010010010001010111011110111000001101001110101001011121111211222112221122121211212122222221122212121212111222121121211211121111111111111111111", "positions_angstrom": [[1.31, 2.633, 9.991], [4.414, 7.945, 13.518], [0.827, 4.716, 13.781], [1.158, 9.436, 7.213], [10.282, 9.322, 8.019], [7.786, 5.158, 11.476], [1.172, 0.564, 12.008], [3.871, 9.848, 6.527], [0.556, 3.058, 13.853], [7.702, 5.45, 6.478], [4.072, 0.131, 9.37], [4.189, 6.978, 10.919], [1.42, 4.969, 11.097], [8.24, 7.943, 12.305], [2.207, 6.751, 12.751], [6.548, 1.308, 17.229], [6.388, 6.367, 6.279], [9.652, 1.145, 10.641], [8.786, 3.986, 8.872], [4.925, 8.612, 6.357], [10.298, 4.527, 9.014], [4.45, 1.598, 8.848], [5.206, 7.167, 7.04], [7.861, 10.025, 9.933], [5.641, 7.363, 8.605], [8.546, 9.056, 5.439], [3.474, 7.632, 12.242], [4.771, 2.083, 7.335], [7.656, 3.997, 5.744], [1.232, 4.259, 9.664], [1.164, 9.407, 5.601], [3.706, 4.853, 7.935], [9.131, 0.048, 5.842], [4.751, 4.974, 9.17], [3.899, 6.18, 7.0], [8.238, 3.977, 10.396], [9.299, 10.493, 7.472], [6.842, 1.241, 15.652], [6.358, 0.37, 12.084], [2.703, 8.951, 11.758], [9.624, 7.906, 7.558], [9.344, 10.06, 10.57], [3.234, 4.382, 13.109], [6.557, 9.851, 10.876], [5.296, 9.749, 9.903], [0.422, 7.996, 5.193], [3.186, 0.618, 10.597], [6.46, 5.798, 10.813], [5.282, 6.354, 9.884], [3.931, 3.467, 7.103], [6.352, 2.299, 7.203], [4.395, 0.877, 6.292], [0.125, 0.099, 5.135], [2.744, 9.601, 5.342], [6.797, 8.398, 11.632], [0.53, 1.793, 11.161], [9.46, 7.758, 5.923], [9.314, 9.143, 11.929], [7.792, 2.586, 6.549], [8.871, 6.288, 5.703], [7.041, 2.862, 15.297], [7.854, 0.136, 15.052], [8.732, 6.506, 11.718], [8.246, 1.367, 5.56], [2.708, 0.025, 12.016], [8.867, 2.793, 7.761], [0.18, 2.839, 12.316], [2.251, 5.004, 8.634], [7.91, 5.144, 8.084], [1.932, 5.19, 12.595], [3.472, 9.816, 8.115], [10.456, 9.396, 9.603], [5.818, 4.114, 16.588], [5.744, 8.404, 15.745], [1.674, 9.723, 23.546], [0.652, 2.828, 18.996], [2.698, 9.246, 15.68], [5.448, 0.772, 14.909], [5.875, 6.592, 19.433], [6.916, 6.225, 23.548], [3.284, 9.699, 19.846], [9.602, 4.411, 16.938], [1.988, 7.972, 21.729], [9.732, 9.728, 23.496], [9.728, 6.232, 23.503], [6.936, 4.331, 18.318], [0.673, 7.977, 17.563], [5.769, 0.975, 23.117], [4.519, 4.482, 21.536], [8.361, 6.228, 22.026], [5.864, 2.294, 19.598], [9.647, 8.196, 19.192], [4.519, 0.975, 21.531], [7.244, 4.477, 21.733], [3.899, 7.636, 15.728], [7.243, 0.976, 21.732], [3.294, 5.856, 19.897], [4.475, 6.235, 23.494], [9.602, 6.593, 15.453], [7.59, 4.457, 12.889], [5.773, 4.476, 23.12], [4.304, 1.068, 19.401], [7.243, 7.977, 21.735], [5.405, 4.683, 19.606], [1.992, 0.975, 21.729], [9.771, 0.976, 21.542], [9.73, 2.726, 23.497], [6.918, 9.727, 23.548], [1.989, 4.479, 21.723], [3.107, 9.724, 22.012], [4.476, 9.728, 23.486], [2.269, 4.355, 18.968], [2.153, 9.544, 17.824], [0.526, 0.974, 23.124], [9.77, 4.479, 21.544], [5.768, 7.976, 23.121], [9.208, 1.204, 17.894], [0.527, 4.475, 23.124], [4.267, 4.273, 18.051], [0.524, 7.974, 23.127], [0.683, 9.84, 19.279], [1.673, 6.221, 23.547], [8.618, 9.955, 19.894], [1.673, 2.728, 23.54], [5.855, 10.017, 19.305], [0.644, 5.584, 18.795], [10.293, 1.096, 19.57], [3.109, 6.226, 22.015], [8.359, 9.727, 22.025], [4.476, 2.727, 23.485], [0.526, 6.067, 16.778], [6.917, 2.726, 23.544], [2.163, 6.386, 15.635], [3.735, 8.052, 17.767], [8.361, 2.726, 22.023], [4.862, 8.249, 19.436], [3.108, 2.728, 22.01], [3.149, 2.702, 19.922], [8.556, 2.483, 19.956], [9.771, 7.973, 21.542], [1.174, 0.534, 16.696], [2.971, 4.45, 15.24], [7.355, 1.006, 19.005], [4.518, 7.975, 21.533], [3.275, 0.938, 15.465], [1.783, 4.137, 16.891], [8.62, 4.585, 14.882], [8.738, 6.447, 19.85], [1.83, 2.484, 14.643], [4.287, 3.007, 15.601], [7.619, 7.46, 16.035], [3.51, 0.536, 13.271], [9.801, 2.73, 14.775], [4.551, 5.585, 15.703], [5.436, 2.692, 12.914], [8.516, 8.36, 17.653], [6.104, 9.489, 13.893], [3.564, 0.622, 17.624], [10.692, 2.455, 16.806], [9.15, 4.492, 19.1], [7.921, 8.076, 13.874], [-0.251, 9.441, 15.177], [7.05, 5.487, 15.862]]}, "run_times": ["melt and quench of 2 cells with the learned potential PET-MAD, 64 runs (163 atoms): 1,997 to 6,034 s each on 4 vCPUs (AMD EPYC, Intel Xeon).", "r²SCAN relaxation, 128 runs (163 atoms): 150 to 2,032 s each on 16 vCPUs (AMD EPYC, Intel Xeon).", "HSE06 single point, 4 runs (163 atoms): 460 to 1,134 s each on 16 vCPUs (AMD EPYC, Intel Xeon)."]}